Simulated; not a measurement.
{"formula": "HfCuAl5", "space_group": "P4/mmm", "property": "plasma frequency and Fermi velocity", "method": {"name": "r²SCAN", "program": "The DFT code and BoltzTraP2 26.3.1", "known_error": "In our tests on 28 metals, its plasma frequencies missed the measured ones by 13% in the median and were mostly too high, most of all in the magnets Fe and FeSn, at 1.7 and 2.6 times the measured."}, "notes": ["BoltzTraP2 interpolated the bands from 1086 irreducible k-points. The sums over the Fermi surface are at 300 K, without spin–orbit coupling. The plasma frequency is Drude's, unscreened. All electrons are taken to have one mean free path λ, which isn't calculated. Correlations that make electrons heavier are left out."], "values": {"plasma_frequency_eV": 6.22, "rms_fermi_velocity_1e5_m_per_s": 7.55, "resistivity_times_mean_free_path_1e-16_ohm_m2": 10.5, "lowest_plasma_frequency_eV": 5.56, "highest_plasma_frequency_eV": 6.53, "resistivity_times_mean_free_path_along_best_axis_1e-16_ohm_m2": 10.1, "resistivity_times_mean_free_path_along_worst_axis_1e-16_ohm_m2": 11.6}, "structure": {"cell": {"a": 4.135, "c": 6.717}, "sites": [["Hf", "1a", 0, 0, 0], ["Cu", "1b", 0, 0, 0.5], ["Al", "1c", 0.5, 0.5, 0], ["Al", "4i", 0, 0.5, 0.2957]], "relaxed_in": "r²SCAN", "starting_structure": "a calculated one from the Alexandria database"}, "ground_state": {"method": "r²SCAN", "program": "dft", "energy_above_hull_meV_per_atom": 90, "magnetic_order": "none"}, "notes_on_the_results": {"notes": ["The plasma frequency is 6.53 eV in the ab plane and 5.56 along c, with a root mean square of 6.22. On their own k-mesh, these sums have 0.43 states per eV and atom at the Fermi level.", "The resistivity times λ is 10.1 × 10⁻¹⁶ Ω m² in the ab plane and 11.6 along c, with a harmonic mean of 10.5."]}, "run_times": {"this_property": ["r²SCAN single point with band energies, 2 runs (7 atoms, 384 k-points): 13 s (bands at 75 k-points) and 14 s (bands at 168 k-points) on 4 vCPUs (AMD EPYC).", "r²SCAN single point with band energies, 5 runs (7 atoms, 384 k-points): from 4 s (bands at 320 k-points) to 10 s (bands at 1,086 k-points) on 16 vCPUs (AMD EPYC), summing to 33 s.", "BoltzTraP2, band interpolation and Boltzmann transport, 4 runs (7 atoms, 4 bands): from 9 s (75 irreducible k-points) to 16 s (1,086 irreducible k-points) on 4 vCPUs (Intel Xeon), summing to 50 s.", "Together these used 14 vCPU-minutes."]}}